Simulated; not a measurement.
{"formula": "NaBS2", "space_group": "R-3c", "property": "point defect", "of": {"defect": "Mg on Na's site"}, "method": {"name": "r²SCAN supercell at one k-point, searched from several starting structures in PBEsol, corrected for its size, and set against HSE06's band edges", "program": "VASP 6.6.1, with our DFT code for the band edges and the permittivity, and pydefect 0.10.1 for the correction"}, "notes": ["Charges from +1 to −1 were calculated, in a supercell of 48 atoms whose images lie 10.0 Å apart. There, at one mean-value k-point, away from Γ, VASP relaxed twelve defect structures with PBEsol, and then, with r²SCAN, the best at each charge that the defect held. A relaxation stops, often at its first step in the second functional, once it is predicted to gain under 4 meV more in the first or 8 meV in the second, and that gain is counted. One that runs out of steps may have up to 50 meV left. The size correction (after Kumagai and Oba) uses a static permittivity of 7.4 to 9.5 by axis.", "Only the nearest neighbours are listed, so longer bonds may be left out.", "The remaining notes are on the crystal's structure and ground state.", "The gap in r²SCAN is typically 20 to 30% too narrow, by our tests."], "caution": "Some of these results are doubtful; see the notes after them.", "structure": {"cell": {"a": 15.09, "c": 7.475}, "sites": [["Na", "18e", 0.4624, 0, 0.25], ["B", "18e", 0.1182, 0, 0.25], ["S", "18e", 0.2354, 0, 0.25], ["S", "18e", 0.8764, 0, 0.25]], "relaxed_in": "r²SCAN", "starting_structure": "a measured one from the Crystallography Open Database"}, "values": {"stable_charges": null, "transition_levels": null, "formation_energy_with_fermi_level_at_valence_band_top_eV": null, "formation_energy_with_fermi_level_in_mid_gap_eV": null}, "ground_state": {"method": "r²SCAN", "program": "our DFT code", "energy_above_hull_meV_per_atom": 3, "magnetic_order": "none"}, "notes_on_the_results": {"notes": ["The band edges are HSE06's, by our DFT code, 3.5 eV apart. Aligned by the mean electrostatic potential, HSE06's valence-band top lies 0.42 eV below r²SCAN's, and its conduction-band bottom 0.21 eV above r²SCAN's, whose gap is 2.87 eV with the supercell's settings. Unless it is said below, a deep level stays put while those edges move, so its depth changes by that edge's shift.", "The defect's levels aren't settled, since at a charge of −1 the whole cell rearranged. Started from the same rearrangement, the perfect supercell gains nothing that matters in PBEsol, so the rearrangement is the defect's own, and reaches too far for this cell.", "The study goes on without counting those runs of the defect, so none of the numbers below is settled. As the Fermi level rises through the gap, the defect's charge goes from +1 to 0. (+1/0) lies 2.55 eV above the valence-band top and 0.95 eV below the conduction-band bottom: its electron traps itself on and around one B (one with 3 S neighbours). That comes from the closed shell's own orbital, counted from the band edge, which avoids the self-interaction that spreads such a carrier. This level moves with that edge, so HSE06's shift is no part of its depth.", "At a charge of +1, it has 6 S at 2.50 to 3.20 Å and 2 B at 3.27 Å, where Na had 7 S at 2.95 to 3.43 Å and 2 B at 3.40 Å (of which 1 S is now 3.86 Å away), and lies 0.4 Å off the site. At a charge of 0 the defect has the trapped electron. 37% of its orbital is on one B, with 24% on another B and 7% on one S nearby. The first B's 3 bonds to S, of 1.79 to 1.84 Å, change by between −0.01 and +0.03 Å. Farther out, two Na at 3.57 to 5.36 Å move most, by 0.22 Å inwards.", "Formation energy, not settled: 1.36 eV with the Fermi level in mid-gap (−0.39 eV at the valence-band top and 2.16 eV at the conduction-band bottom), under the conditions of growth that favour the defect most, with chemical potentials, counted from the elements at 0 K, of −2.57 eV for Mg and −1.74 eV for Na, in equilibrium with solid Na₃BS₃ from the Materials Project, solid Na₃B₅S₉ from the Materials Project, solid MgS from the Materials Project and solid Na₄B₉S₉ (structure by analogy). Where the energy is below zero, the defect would form until it had moved the Fermi level. These energies put the crystal 3 meV per atom above its competing phases of other formulas, which is within the functional's error, so it is taken as level with them, which narrows the chemical potentials' range or fixes them.", "At a charge of 0 the defect can capture a hole from the valence-band top, which frees 2.55 eV. Its luminescence isn't settled, since its levels aren't, so these numbers are only for information. The atoms then move, by 2.8 amu^½ Å in mass-weighted distance, and give 0.48 eV to phonons, so the emission peaks at 2.07 eV. Of that relaxation, 0.27 eV is the correction for the cell's size, mostly for the ions' polarisation beyond it. The motion and its forces are only those within the cell. By the forces that set off that motion, the phonons' mean energy is 62 meV, and so the Huang–Rhys factor is 7.8. That makes the band 0.41 eV wide at half its height in the cold, and 0.45 eV at 300 K. The two states' parabolas cross 2.2 eV up, which is the classical barrier to capture without light. Any error in HSE06's gap passes into these energies.", "At a charge of −1 at least one starting structure didn't settle, or rearranged the whole cell, and is left out.", "These further numbers aren't settled. A state at a charge of −1 isn't counted, since the whole cell rearranged. If it is counted, then by r²SCAN's own states, at +1, 0 and −1, without the trapped one, (+1/−1) lies 1.34 eV below the conduction-band bottom."], "on_the_method": {"known_error": "Twenty donors' levels were 0.15 eV from measured ones on average, but the seven deeper than 0.1 eV were 0.4 off and the worst 1.4; formation energies were 0.5 eV off for Schottky and Frenkel pairs, nearly all in halides, and a like calculation of neutral oxygen vacancies was 0.8 eV off."}}, "run_times": {"this_property": ["Our DFT code, r²SCAN single point (24 atoms, 3×3×3 k-mesh): 10 s on 4 vCPUs (Intel Xeon).", "Our DFT code, HSE06 single point with band energies (24 atoms, 3×3×3 k-mesh, bands at 2 k-points): 94 s on 16 vCPUs (Intel Xeon).", "Our DFT code, r²SCAN single point with band energies (24 atoms, 54 k-points, bands at 4 k-points): 15 s on 4 vCPUs (Intel Xeon).", "Our DFT code, r²SCAN DFPT Γ-point phonons, permittivity and Born charges with their ground state (24 atoms, 32 k-points, further k-points of its own for the field's response): 1.8 min on 16 vCPUs (Intel Xeon).", "pydefect, finite-size charge corrections, 19 runs: 2 to 4 s each on 4 vCPUs (AMD EPYC), summing to 58 s.", "Its runs, timed or not, include those on the perfect crystal, and any on an element, but not those behind its hull of competing phases."]}}